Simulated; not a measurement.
{"formula": "Ir7Si", "space_group": "Fm-3m", "property": "plasma frequency and Fermi velocity", "method": {"name": "r²SCAN", "program": "The DFT code and BoltzTraP2 26.3.1", "known_error": "In our tests on 28 metals, its plasma frequencies missed the measured ones by 13% in the median and were mostly too high, most of all in the magnets Fe and FeSn, at 1.7 and 2.6 times the measured."}, "notes": ["BoltzTraP2 interpolated the bands from 1059 irreducible k-points. The sums over the Fermi surface are at 300 K, without spin–orbit coupling. The plasma frequency is Drude's, unscreened. All electrons are taken to have one mean free path λ, which isn't calculated. Correlations that make electrons heavier are left out."], "values": {"plasma_frequency_eV": 7.21, "rms_fermi_velocity_1e5_m_per_s": 6.81, "resistivity_times_mean_free_path_1e-16_ohm_m2": 7.02}, "structure": {"cell": {"a": 7.65}, "sites": [["Ir", "4a", 0, 0, 0], ["Ir", "24d", 0, 0.25, 0.25], ["Si", "4b", 0.5, 0.5, 0.5]], "relaxed_in": "r²SCAN", "starting_structure": "a calculated one from the Alexandria database"}, "ground_state": {"method": "r²SCAN", "program": "dft", "energy_above_hull_meV_per_atom": 109, "magnetic_order": "none"}, "notes_on_the_results": {"notes": ["On their own k-mesh, these sums have 0.60 states per eV and atom at the Fermi level."]}, "run_times": {"this_property": ["r²SCAN single point with band energies, 3 runs (8 atoms, 432 k-points): from 8 s (bands at 35 k-points) to 29 s (bands at 165 k-points) on 4 vCPUs (AMD EPYC), summing to 47 s.", "r²SCAN single point with band energies, 6 runs (8 atoms, 432 k-points): from 8 s (bands at 320 k-points) to 19 s (bands at 1,059 k-points) on 16 vCPUs (AMD EPYC), summing to 65 s.", "BoltzTraP2, band interpolation and Boltzmann transport, 5 runs (8 atoms, 12 bands): from 15 s (72 irreducible k-points) to 38 s (1,059 irreducible k-points) on 4 vCPUs (AMD EPYC), summing to 1.9 min.", "Together these used 28 vCPU-minutes."]}}